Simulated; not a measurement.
{"formula": "Rb2Te", "space_group": "Fm-3m", "property": "band gap", "method": {"name": "HSE06, without phonons or spin–orbit coupling, but for the values that name the coupling", "program": "dft", "known_error": "In our tests on 150 semiconductors to which it gave 1 to 4 eV, HSE06 missed the measured gap by 0.3 eV on average, and was up to about 1 eV too narrow in ionic ones."}, "notes": ["The change that spin–orbit coupling makes to the gap is from HSE06 made self-consistent with it.", "In our tests on 16 gaps under 4 eV, HSE06 with the coupling was 0.2 eV narrower than measured on average, and it can be 1 eV narrower in an ionic crystal.", "The remaining notes are on the crystal's structure and ground state.", "A real form can lie above another if it is made at high pressure or temperature. DFT can also misrank two forms, as r²SCAN puts rutile above anatase, and hcp Co above bcc."], "caution": "The crystal's structure or ground state is in some doubt; see the notes after the results.", "structure": {"cell": {"a": 8.476}, "sites": [["Rb", "8c", 0.25, 0.25, 0.25], ["Te", "4a", 0, 0, 0]], "relaxed_in": "r²SCAN+rVV10", "starting_structure": "a calculated one from the Materials Project"}, "values": {"band_gap_eV": 2.71, "gap_type": "indirect", "valence_top_at": "X", "conduction_bottom_at": "Γ", "least_direct_gap_eV": 2.94, "least_direct_gap_at": "Γ", "band_gap_with_spin_orbit_eV": 2.51, "least_direct_gap_with_spin_orbit_eV": 2.72}, "measured": ["Measured on Rb2Te (phase not stated): band gap 3.3 eV."], "ground_state": {"method": "r²SCAN+rVV10", "program": "dft", "energy_above_hull_meV_per_atom": 8, "band_gap_eV": 2.22, "band_gap_with_spin_orbit_eV": 2.03, "magnetic_order": "none"}, "notes_on_the_results": {"notes": ["The remaining notes are on the crystal's structure and ground state.", "The crystal lies 8 meV per atom above another structure of this formula, one from the Materials Project in space group Pnma."]}, "run_times": {"this_property": ["HSE06 single point (3 atoms, 4×4×4 k-mesh): 5 s on 16 vCPUs (AMD EPYC).", "HSE06 single point with band energies (3 atoms, 3×3×3 k-mesh, bands at 1 k-point): 6 s on 16 vCPUs (AMD EPYC).", "HSE06+SOC single point with band energies (3 atoms, 3×3×3 k-mesh, bands at 1 k-point): 27 s on 16 vCPUs (AMD EPYC).", "Together these used 10 vCPU-minutes."]}}